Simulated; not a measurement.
{"formula": "CaCu2GaF8", "space_group": "C2/m", "property": "magnetic ground state among collinear orders", "method": {"name": "r²SCAN+U (U = 3 eV on Cu)", "program": "dft", "known_error": "It can choose the wrong order, or give one to a crystal that really has none, and on three antiferromagnets of divalent Cu in our tests, r²SCAN with a U made the strongest coupling 1.3 to 1.9 times the measured one. Its competing phases and elements may have used one too. Put on one zero, their energies agreed within 0.13 meV per atom in nine of ten, but about one magnetic run in fifty ended in another state."}, "notes": ["The moments are spins alone, and a site's is that within a sphere whose radius is about 0.4 of its atom's shortest bond."], "caution": "Some of these results are doubtful; see the notes after them.", "values": {"magnetic_order": "ferromagnetic", "kind_of_order_is_decided_in_this_method": false, "net_moment_μB_per_formula_unit": 1.0, "magnetisation_T": 0.076, "site_moments_μB": {"Cu": 0.43}, "spin_polarisation_at_fermi_level_percent": -100, "whole_band_gap_of_the_insulating_spin_eV": 3.94, "list_of_orders": [{"order": "parallel spins", "energy_meV_per_magnetic_atom": 0}, {"order": "spins opposed in all of the Cu–Cu pairs at 3.23 Å and all at 4.82 Å", "energy_meV_per_magnetic_atom": 0.3}, {"order": "spins opposed in all of the Cu–Cu pairs at 3.23 Å and half at 4.82 Å", "energy_meV_per_magnetic_atom": 4.3}, {"order": "spins opposed in none of the Cu–Cu pairs at 3.23 Å and half at 4.82 Å", "energy_meV_per_magnetic_atom": 4.4}]}, "structure": {"cell": {"a": 6.861, "b": 6.773, "c": 6.601, "beta": 94.68}, "sites": [["Ca", "2a", 0, 0, 0], ["Cu", "4i", 0.4838, 0, 0.743], ["Ga", "2c", 0, 0, 0.5], ["F", "4i", 0.2777, 0, 0.5145], ["F", "4i", 0.3194, 0, 0.0241], ["F", "8j", 0.0049, 0.1896, 0.7129]], "relaxed_in": "r²SCAN+U (U = 3 eV on Cu)", "starting_structure": "a calculated one from the Alexandria database"}, "ground_state": {"method": "r²SCAN+U", "program": "dft", "energy_above_hull_meV_per_atom": 87}, "notes_on_the_results": {"notes": ["By their coarse meshes of k-points, the list's energies can be several meV off.", "The polarisation is averaged over about 0.1 eV, and is negative since it favours the minority spin.", "The lowest calculated mixture of competing phases rests on the fitted energy of Cu, with which that metal's compounds are usually off by 0.1 eV for each of its atoms, and seldom by over 0.3. Alloys and other metal-rich compounds of Cu are left out in r²SCAN+U, and one of them might lower the mixture.", "The magnetic order is undecided, since the lowest states are too close to rank with confidence. One of them has opposed spins and no net moment, and the values are for another.", "This is the lowest state found from 15 collinear starts. The list's distances and energies, per Cu, are from rougher runs with fewer k-points, on the structure relaxed from parallel spins. With the full k-points, and relaxed only where that promised a gain, the best other state lies 0.3 meV per Cu higher. The list leaves out further states, from +5.4 up.", "The electrons with a U may settle in several states, and this is the lowest that a search found in this cell.", "The ground state's Fermi level lies about 0.2 eV above a gap of about 1.7 eV, with 1 electron between them for every 12 atoms, and about 0.2 eV below a gap of about 1.6 eV, with 1 hole between them for every 12 atoms. It is a half-metal, with its gap in the majority spin.", "The crystal comes out as a metal with its U, which suits insulators: a U favours moments, and an order of charges or orbitals that would open a gap can be missed."]}}